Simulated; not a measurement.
{"formula": "Ca4SbNTe", "space_group": "Cmcm", "property": "lattice thermal conductivity", "of": {"temperature_K": 600}, "method": {"name": "the phonons' Boltzmann equation with three-phonon, four-phonon and isotope scattering, and wave-like tunnelling between branches, on forces from r²SCAN+rVV10", "program": "The DFT code, phono3py 4.13 and FourPhonon 1.3, with our own scripts for the force constants", "known_error": "In our test of r²SCAN near 300 K on 7 crystals with such strongly damped phonons, it was typically a factor of 1.4 from the measured value, and mostly too low."}, "notes": ["The crystal is taken as perfectly ordered, and any mixing of its elements on one kind of site, as in a solid solution, would usually lower the conductivity, and greatly if their masses differ widely.", "The conductivity is a mean over directions, for the perfect lattice as it is at 0 K, whether or not that survives to this temperature.", "The force constants were fitted to the forces in 100 randomly displaced supercells, with Born charges found by perturbation theory with r²SCAN.", "The strongest bonds set the cubic forces' share, which says little of a loosely held atom.", "The carriers' medians are weighted by the heat that each mode carries, and that of the free path needn't be the product of the other two. These medians follow whichever modes still carry the heat, so more scattering can raise them.", "Branches are counted from the lowest at each wavevector.", "The phonons' mesh has 486 wavevectors, and a listed mode's share of the heat is that of all its equivalent wavevectors together. The modes nearest Γ also stand for the longer waves that the mesh misses, so their shares, and those of the lowest frequencies, depend on the mesh.", "Tunnelling between branches is in the conductivity, and is left out of the shares of the heat and of the medians.", "An element's sites are numbered in the order in which the structure lists them.", "Wavevectors q are in the reciprocal axes of the conventional cell. After ≡ comes the shortest equivalent one.", "The values leave out spin–orbit coupling.", "The remaining notes are on the crystal's structure and ground state.", "Without spin–orbit coupling, a narrow gap in r²SCAN+rVV10 of a compound of Sb, Te, Hg or Tl can be too wide as well as too narrow.", "With spin–orbit coupling a gap in r²SCAN+rVV10 is usually too narrow, so it needn't be nearer the real one than the gap without."], "caution": "Some of these results are doubtful; see the notes after them.", "values": {"conductivity_W_per_m_K": 2.0, "conductivity_by_axis_W_per_m_K": {"a": 2.4, "b": 1.3, "c": 2.4}, "isotopically_pure_conductivity_W_per_m_K": 2.0, "conductivity_in_100_nm_grains_W_per_m_K": 1.5, "conductivity_by_axis_within_one_100_nm_grain_W_per_m_K": {"a": 1.9, "b": 0.87, "c": 1.9}, "frequency_below_which_heat_is_carried_in_100_nm_grains_cm-1": {"50%": 59, "90%": 266}, "percent_of_heat_by_the_lowest_three_branches_in_100_nm_grains": 67, "lattice_thermal_diffusivity_mm2_per_s": 1.3, "isochoric_heat_capacity_MJ_per_m3_K": 1.57, "heat_carriers": {"median_free_path_nm": 20, "median_speed_km_per_s": 2.5, "median_lifetime_ps": 6.5, "percent_of_heat_capacity_that_carries_half_the_heat": 0.87}, "frequency_below_which_heat_is_carried_cm-1": {"50%": 48, "90%": 203}, "percent_of_heat_by_frequency_cm-1": {"0 to 50": 54, "50 to 100": 24, "100 to 150": 6, "150 to 200": 5, "200 to 250": 3, "250 to 300": 1, "300 to 350": 2, "over 350": 4}, "percent_of_heat_by_branch": {"1": 31, "2": 23, "3": 21, "4": 1, "5": 1, "6": 1, "7 to 42": 22}, "modes_that_carry_the_most_heat": [{"branch": 2, "at": "q = (0, 1/3, 0)", "equivalent_wavevectors": 2, "frequency_cm-1": 17, "speed_km_per_s": 2.3, "lifetime_ps": 100, "percent_of_heat": 3.2}, {"branch": 1, "at": "q = (0, 1/3, 0)", "equivalent_wavevectors": 2, "frequency_cm-1": 17, "speed_km_per_s": 2.3, "lifetime_ps": 98, "percent_of_heat": 3.1}, {"branch": 3, "at": "q = (1/9, 1/3, 1/9)", "equivalent_wavevectors": 8, "frequency_cm-1": 48, "speed_km_per_s": 4.1, "lifetime_ps": 11, "percent_of_heat": 3.0}, {"branch": 1, "at": "q = (0, 0, 1/9)", "equivalent_wavevectors": 2, "frequency_cm-1": 14, "speed_km_per_s": 2.5, "lifetime_ps": 92, "percent_of_heat": 2.5}, {"branch": 1, "at": "q = (1/9, 0, 0)", "equivalent_wavevectors": 2, "frequency_cm-1": 14, "speed_km_per_s": 2.5, "lifetime_ps": 87, "percent_of_heat": 2.4}, {"branch": 1, "at": "q = (1/9, 0, 1/9)", "equivalent_wavevectors": 4, "frequency_cm-1": 20, "speed_km_per_s": 2.6, "lifetime_ps": 44, "percent_of_heat": 2.4}, {"branch": 1, "at": "q = (0, 1/3, 1/9)", "equivalent_wavevectors": 4, "frequency_cm-1": 25, "speed_km_per_s": 2.9, "lifetime_ps": 30, "percent_of_heat": 2.2}, {"branch": 1, "at": "q = (1/9, 1/3, 0)", "equivalent_wavevectors": 4, "frequency_cm-1": 25, "speed_km_per_s": 2.9, "lifetime_ps": 29, "percent_of_heat": 2.2}], "heat_capacity_weighted_anharmonic_linewidth_percent_of_frequency": 4.7, "cubic_forces_at_classical_thermal_displacements_percent_of_harmonic": 22, "four_phonon_percent_of_heat_carrying_phonons_scattering": 13, "tunnelling_percent_of_conductivity": 12}, "structure": {"cell": {"a": 6.736, "b": 15.875, "c": 6.74}, "sites": [["Ca", "4c", 0, 0.0919, 0.25], ["Ca", "4c", 0, 0.403, 0.25], ["Ca", "8d", 0.25, 0.25, 0], ["Sb", "4c", 0, 0.8916, 0.25], ["N", "4c", 0, 0.2513, 0.25], ["Te", "4c", 0, 0.606, 0.25]], "relaxed_in": "r²SCAN+rVV10", "starting_structure": "a calculated one from the Alexandria database"}, "ground_state": {"method": "r²SCAN+rVV10", "program": "dft", "energy_above_hull_meV_per_atom": 26, "magnetic_order": "none"}, "notes_on_the_results": {"notes": ["The conductivity would be 17% higher without four-phonon scattering, and 1% lower in the relaxation-time approximation.", "Our own correction for the longest sound waves, which phono3py's mesh samples poorly, gives 13% of the conductivity.", "The grains' walls are taken to scatter every phonon. The conductivity in grains includes 0.24 W/(m K) of tunnelling, which was calculated again with the walls' scattering added to the modes' widths. The values by axis within one grain include tunnelling.", "Tunnelling isn't calculated again for the mean values without four-phonon scattering and with one isotope of each element, but is held at 0.24 W/(m K).", "By the fitted force constants, the lowest optical mode at Γ is 79 cm⁻¹, moving the atoms mostly along c, with 69% of its kinetic energy on Te and 25% on Sb; and the lowest mode of the waves that double the cell, at the zone-boundary point q = (1, 0, 0) ≡ (0, 1, 0), is 36 cm⁻¹, moving the atoms mostly along c, with 36% of its kinetic energy on Ca (20% on Ca3), 33% on Te and 28% on Sb. Under 40 cm⁻¹ the fit can be off by tens of cm⁻¹, and can hide a weak instability. A mode can be low because its atoms are heavy, so these shares needn't show which atom is held most loosely.", "At 600 K its phonons are strongly damped. Heat then also shifts their frequencies, which is left out, and can change the value by a third or more.", "A separate calculation of its harmonic spectrum, by frozen waves, found no imaginary mode at its own wavevectors."]}, "run_times": {"this_property": ["Drawing of randomly displaced supercells: 2 s on 4 vCPUs (AMD EPYC).", "r²SCAN+rVV10 single point, 104 runs: from 12 s (42 atoms, 2×2×2 k-mesh) to 46 s (70 atoms, 12 k-points) on 16 vCPUs, summing to 38 min.", "r²SCAN DFPT permittivity and Born charges with their ground state (14 atoms, 72 k-points, further k-points of its own for the field's response): 84 s on 16 vCPUs (AMD EPYC).", "phono3py and FourPhonon, phonon Boltzmann transport with three-phonon scattering and randomly sampled four-phonon processes, after a fit of force constants to given forces (14 atoms, 486 three-phonon q-points): 2.8 min on 16 vCPUs (Intel Xeon).", "Together these used 11 vCPU-hours."]}}